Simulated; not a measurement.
{"formula": "ZnMnTiS4", "space_group": "Imma", "property": "magnetic ground state among collinear orders", "method": {"name": "r²SCAN", "program": "dft", "known_error": "On metals of V to Ni other than oxides and halides in our tests, it told rightly whether a magnet has a net moment or is an antiferromagnet in 82 of 96, made strong magnets' net moments 14% too large on average, and gave moments to 13 of 22 that have no magnetic order. Its competing phases and elements may have used one too. Put on one zero, their energies agreed within 0.13 meV per atom in nine of ten, but about one magnetic run in fifty ended in another state."}, "notes": ["The moments are spins alone, and a site's is that within a sphere whose radius is about 0.4 of its atom's shortest bond.", "Plain r²SCAN's moments in the antiferromagnetic metals that we tested were about right where the measured ones are large, but 1 to 2 μB too high where those are about 2 μB or less. Plain r²SCAN also gives moments, small or large, to many metals that have no magnetic order.", "Without a U, r²SCAN can turn an insulating sulfide or selenide with moments into a metal, as r²SCAN did GaV₄S₈ in our tests, though most such metals had no gap in HSE06 either."], "caution": "Some of these results are doubtful; see the notes after them.", "structure": {"cell": {"a": 7.11, "b": 7.142, "c": 10.411}, "sites": [["Zn", "4e", 0, 0.25, 0.6142], ["Mn", "4a", 0, 0, 0], ["Ti", "4c", 0.25, 0.25, 0.25], ["S", "8h", 0, 0.0126, 0.2495], ["S", "8i", 0.2372, 0.25, 0.0158]], "relaxed_in": "r²SCAN", "starting_structure": "a calculated one from the Alexandria database"}, "values": {"magnetic_order": "antiferromagnetic", "kind_of_order_is_decided_in_this_method": false, "net_moment_μB_per_formula_unit": 0.0, "site_moments_μB": {"Mn": [4.08, -4.08]}, "list_of_orders": [{"order": "the ground state's order (spins opposed in all of the Mn–Mn pairs at 3.59 Å and all at 6.29 Å)", "energy_meV_per_magnetic_atom": -1.5}, {"order": "parallel spins", "energy_meV_per_magnetic_atom": 0}, {"order": "spins opposed in half of the Mn–Mn pairs at 3.59 Å and half at 6.29 Å", "energy_meV_per_magnetic_atom": 9.0}, {"order": "spins opposed in all of the Mn–Mn pairs at 3.59 Å and none at 6.29 Å", "energy_meV_per_magnetic_atom": 9.5}]}, "ground_state": {"method": "r²SCAN", "program": "dft", "energy_above_hull_meV_per_atom": 54}, "notes_on_the_results": {"notes": ["By their coarse meshes of k-points, the list's energies can be several meV off.", "The magnetic order is undecided, since the lowest states are too close to rank with confidence. One of them has a net moment of 5.0 μB per formula unit, and the values are for another. Spins are opposed in all of the Mn–Mn pairs at 3.57 Å. The spins form alternating (011) layers, 2.9 Å apart.", "This is the lowest state found from 11 collinear starts. The list's distances and energies, per Mn, are from rougher runs with fewer k-points, on the structure relaxed from parallel spins. With the two compared states relaxed and with the full k-points, this state lies 1.3 meV per Mn below parallel spins. The list leaves out further states, from +13.2 up."]}}